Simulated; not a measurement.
{"series": "Ru on Zr's site in different crystals", "what_changes": "the host, in order of its band gap", "about": "These values are gathered from the members' own records, and the series may have further members that aren't given here. A pair of members is compared in the methods that have both. The methods disagree on it if two put it in opposite orders, each by more than any stated margin, and it's otherwise too close to tell if one is within that margin. Signs are counted likewise. A percentage is null where the mean size is within the margin. Agreement between methods doesn't show that they're right.", "quantities": [{"quantity": "the donor level, at which it stops being positive, in eV below the conduction-band bottom", "methods_and_checks": ["Each member is one guest atom in a supercell at one k-point, corrected for the cell's size, and usually by a larger cell in r²SCAN, which in narrow gaps has four. With VASP its structures were searched for in PBEsol and relaxed in r²SCAN, with rVV10 where that is named. The hybrids HSE06 and DD-RSH-CAM, in our DFT code, start mainly from those and from each other's, and r²SCAN's levels are set against HSE06's band edges, so the three aren't independent. Spin–orbit coupling is left out. Where an element has several sites, members may be on different ones. A value that isn't settled is left out, and the members' own records have further doubts. On 104 measured levels r²SCAN was 14% of the gap off on average, which passed our mark. It missed on 3d metals on a site and in Ge. On 105 measured levels HSE06 was 13% of the gap off on average, which passed our mark. It missed on 3d metals on a site, on interstitials and in Ge. On 98 measured levels DD-RSH-CAM was 16% of the gap off on average, which passed our mark. It missed on 3d metals on a site, on interstitials, in Ge, on single acceptors, on interstitial hydrogen and on 3d metals. The tests of the method as it's run here weren't blind: the calculation, and our rules for which values count, were refined after results on those cases had been seen, though nothing was fitted to them. In earlier blind tests against measurement, all three passed our mark on hydrogen and missed it on single donors, and r²SCAN passed it on 3d metals and missed it on single acceptors. A level in the gap is never negative, so the tally of signs says nothing here."], "members": [{"member": "Pb2ZrTiO6 (R3m)", "r²SCAN": 2.06, "HSE06": 2.37, "DD-RSH-CAM": 2.68}, {"member": "PbZrO3 (Pbam)", "note": "It isn't settled in DD-RSH-CAM. The host is probably unstable at 0 K.", "r²SCAN": 2.12, "HSE06": 2.52}, {"member": "ZrO2 (P2_1/c)", "note": "It has no larger supercell. It was also given starting structures that our other runs suggested, which other members may have lacked.", "r²SCAN": 3.04, "HSE06": 3.37, "DD-RSH-CAM": 3.9}, {"member": "ZrO2 (Pca2_1)", "note": "It has no larger supercell.", "r²SCAN": 3.29, "HSE06": 3.55, "DD-RSH-CAM": 3.96}, {"member": "ZrO2 (P4_2/nmc)", "r²SCAN": 3.13, "HSE06": 3.39, "DD-RSH-CAM": 3.85}, {"member": "ZrSiO4 (I4_1/amd)", "r²SCAN": 4.66, "HSE06": 5.1, "DD-RSH-CAM": 6.01}], "agreement": {"margin": 0.05, "all methods": {"on_each_member's_sign": {"agree": 6, "disagree": 0}, "on_each_pair's_order": {"agree": 14, "disagree": 0, "too_close_to_tell": 1}}, "HSE06 against r²SCAN": {"on_each_member's_sign": {"agree": 6, "disagree": 0}, "on_each_pair's_order": {"agree": 14, "disagree": 0, "too_close_to_tell": 1}, "mean_difference": 0.333, "mean_absolute_difference_as_percent_of_the_mean_size": 10.9, "mean_absolute_difference_in_changes_between_members_as_percent_of_their_mean_size": 8.1}, "DD-RSH-CAM against r²SCAN": {"on_each_member's_sign": {"agree": 5, "disagree": 0}, "on_each_pair's_order": {"agree": 9, "disagree": 0, "too_close_to_tell": 1}, "mean_difference": 0.844, "mean_absolute_difference_as_percent_of_the_mean_size": 26.1, "mean_absolute_difference_in_changes_between_members_as_percent_of_their_mean_size": 30.3}}}, {"quantity": "the acceptor level, at which it turns negative, in eV above the valence-band top", "methods_and_checks": ["Each member is one guest atom in a supercell at one k-point, corrected for the cell's size, and usually by a larger cell in r²SCAN, which in narrow gaps has four. With VASP its structures were searched for in PBEsol and relaxed in r²SCAN, with rVV10 where that is named. The hybrids HSE06 and DD-RSH-CAM, in our DFT code, start mainly from those and from each other's, and r²SCAN's levels are set against HSE06's band edges, so the three aren't independent. Spin–orbit coupling is left out. Where an element has several sites, members may be on different ones. A value that isn't settled is left out, and the members' own records have further doubts. On 104 measured levels r²SCAN was 14% of the gap off on average, which passed our mark. It missed on 3d metals on a site and in Ge. On 105 measured levels HSE06 was 13% of the gap off on average, which passed our mark. It missed on 3d metals on a site, on interstitials and in Ge. On 98 measured levels DD-RSH-CAM was 16% of the gap off on average, which passed our mark. It missed on 3d metals on a site, on interstitials, in Ge, on single acceptors, on interstitial hydrogen and on 3d metals. The tests of the method as it's run here weren't blind: the calculation, and our rules for which values count, were refined after results on those cases had been seen, though nothing was fitted to them. In earlier blind tests against measurement, all three passed our mark on hydrogen and missed it on single donors, and r²SCAN passed it on 3d metals and missed it on single acceptors. A level in the gap is never negative, so the tally of signs says nothing here."], "members": [{"member": "Pb2ZrTiO6 (R3m)", "r²SCAN": 2.17, "HSE06": 2.05, "DD-RSH-CAM": 2.23}, {"member": "PbZrO3 (Pbam)", "note": "It isn't settled in DD-RSH-CAM. The host is probably unstable at 0 K.", "r²SCAN": 2.29, "HSE06": 2.12}, {"member": "ZrO2 (P2_1/c)", "note": "It has no larger supercell. It was also given starting structures that our other runs suggested, which other members may have lacked.", "r²SCAN": 2.89, "HSE06": 2.73, "DD-RSH-CAM": 3.25}, {"member": "ZrO2 (Pca2_1)", "note": "It has no larger supercell.", "r²SCAN": 2.86, "HSE06": 2.72, "DD-RSH-CAM": 3.21}, {"member": "ZrO2 (P4_2/nmc)", "r²SCAN": 3.24, "HSE06": 3.08, "DD-RSH-CAM": 3.56}, {"member": "ZrSiO4 (I4_1/amd)", "r²SCAN": 2.92, "HSE06": 2.76, "DD-RSH-CAM": 2.79}], "agreement": {"margin": 0.05, "all methods": {"on_each_member's_sign": {"agree": 6, "disagree": 0}, "on_each_pair's_order": {"agree": 12, "disagree": 1, "too_close_to_tell": 2}}, "HSE06 against r²SCAN": {"on_each_member's_sign": {"agree": 6, "disagree": 0}, "on_each_pair's_order": {"agree": 12, "disagree": 0, "too_close_to_tell": 3}, "mean_difference": -0.152, "mean_absolute_difference_as_percent_of_the_mean_size": 5.6, "mean_absolute_difference_in_changes_between_members_as_percent_of_their_mean_size": 4.3}, "DD-RSH-CAM against r²SCAN": {"on_each_member's_sign": {"agree": 5, "disagree": 0}, "on_each_pair's_order": {"agree": 7, "disagree": 1, "too_close_to_tell": 2}, "mean_difference": 0.192, "mean_absolute_difference_as_percent_of_the_mean_size": 8.7, "mean_absolute_difference_in_changes_between_members_as_percent_of_their_mean_size": 57.7}}}, {"quantity": "formation energy from the elements at 0 K, with the Fermi level in mid-gap, in eV", "methods_and_checks": ["The guest comes from its element at 0 K, and any atom that it replaces returns to its own, so no compound limits their chemical potentials. The Fermi level is in the middle of HSE06's gap, and each method has its own lowest charge there. The elements have r²SCAN's structures and magnetic orders in each method, but for weak moments and moves worth under 0.05 eV, and any change that r²SCAN found in a larger supercell is added in each. Unless it's noted otherwise, the r²SCAN and rev-vdW-DF2 values are VASP's, shifted by our DFT code's difference from it on single points in r²SCAN. The HSE06 value comes from the same code and supercells as its levels, with no dispersion forces. The rev-vdW-DF2 value comes from single points in VASP on r²SCAN's structures and spins, at each charge within 0.5 eV of the lowest in r²SCAN. HSE06's and rev-vdW-DF2's formation energies haven't been checked against measurements."], "members": [{"member": "Pb2ZrTiO6 (R3m)", "note": "HSE06's value rests on elemental Ru and Zr, and a hybrid is poorly suited to a metal with partly filled d bands.", "r²SCAN": 7.94, "HSE06": 7.8, "rev-vdW-DF2": 7.86}, {"member": "PbZrO3 (Pbam)", "note": "HSE06's value rests on elemental Ru and Zr, and a hybrid is poorly suited to a metal with partly filled d bands. The host is probably unstable at 0 K.", "r²SCAN": 8.1, "HSE06": 7.94, "rev-vdW-DF2": 8.05}, {"member": "ZrO2 (P2_1/c)", "note": "HSE06's value rests on elemental Ru and Zr, and a hybrid is poorly suited to a metal with partly filled d bands. It has no larger supercell. It was also given starting structures that our other runs suggested, which other members may have lacked.", "r²SCAN": 9.1, "HSE06": 8.87, "rev-vdW-DF2": 9.05}, {"member": "ZrO2 (Pca2_1)", "note": "The charge in mid-gap is 0 in r²SCAN, −1 in HSE06, 0 in rev-vdW-DF2. HSE06's value rests on elemental Ru and Zr, and a hybrid is poorly suited to a metal with partly filled d bands. It has no larger supercell.", "r²SCAN": 9.06, "HSE06": 8.76, "rev-vdW-DF2": 9.03}, {"member": "ZrO2 (P4_2/nmc)", "note": "HSE06's value rests on elemental Ru and Zr, and a hybrid is poorly suited to a metal with partly filled d bands.", "r²SCAN": 9.25, "HSE06": 8.97, "rev-vdW-DF2": 9.26}, {"member": "ZrSiO4 (I4_1/amd)", "note": "The charge in mid-gap is −1 in r²SCAN, −1 in HSE06, 0 in rev-vdW-DF2. HSE06's value rests on elemental Ru and Zr, and a hybrid is poorly suited to a metal with partly filled d bands.", "r²SCAN": 10.67, "HSE06": 10.19, "rev-vdW-DF2": 11.05}], "agreement": {"margin": 0.1, "all methods": {"on_each_member's_sign": {"agree": 6, "disagree": 0}, "on_each_pair's_order": {"agree": 13, "disagree": 0, "too_close_to_tell": 2}}, "HSE06 against r²SCAN": {"on_each_member's_sign": {"agree": 6, "disagree": 0}, "on_each_pair's_order": {"agree": 13, "disagree": 0, "too_close_to_tell": 2}, "mean_difference": -0.265, "mean_absolute_difference_as_percent_of_the_mean_size": 2.9, "mean_absolute_difference_in_changes_between_members_as_percent_of_their_mean_size": 12.7}, "rev-vdW-DF2 against r²SCAN": {"on_each_member's_sign": {"agree": 6, "disagree": 0}, "on_each_pair's_order": {"agree": 14, "disagree": 0, "too_close_to_tell": 1}, "mean_difference": 0.03, "mean_absolute_difference_as_percent_of_the_mean_size": 1.1, "mean_absolute_difference_in_changes_between_members_as_percent_of_their_mean_size": 14.6}}}]}